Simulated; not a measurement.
{"formula": "Ca3Cu2O4Br2", "space_group": "I4/mmm", "property": "relaxed structure and formation energy", "method": {"name": "r²SCAN+U+rVV10 (U = 3 eV on Cu)", "program": "dft", "known_error": "On oxides, oxysalts and halides of mono- and divalent Cu in our tests, each left out of the fit of its elements' energies, it missed measured formation enthalpies by 0.02 eV per atom on average. Its competing phases and elements may have used one too. Put on one zero, their energies agreed within 0.13 meV per atom in nine of ten, but about one magnetic run in fifty ended in another state."}, "notes": ["A learned potential took the relaxation's first steps, and DFT finished it. No distortion of lower symmetry was looked for, except any that an order of spins or orbitals brings, so the crystal may be unstable against one.", "The hull is built from a list of measured and predicted phases of these elements, in the same method. Most of those were relaxed by a learned potential and then loosely by DFT, which in a few left the potential's cell as it was.", "The energies of the metals with a U, and of O₂, F₂ and Cl₂, each have a shift that is fitted to measured formation enthalpies.", "A label such as Ca1 counts that element's sites, in the structure's order.", "Our list of phases has no other structure of this formula, so none was compared.", "Its gap is called direct or indirect in the zone of the magnetic cell, which is twice as large as the crystal's primitive cell and folds its bands.", "In our tests on ten oxides and oxychlorides of divalent Cu, the gap in r²SCAN with a U missed measured ones by 0.4 eV on average, and was from 1.0 too narrow to 0.4 too wide.", "r²SCAN+U+rVV10 can choose the wrong magnetic order, or give one to a crystal that really has none."], "caution": "Some of these results are doubtful; see the notes after them.", "values": {"formation_energy_eV_per_atom": -2.164, "energy_above_hull_meV_per_atom": 0, "band_gap_eV": 1.19, "gap_is_direct": false, "least_direct_gap_eV": 2.0, "density_g_per_cm3": 4.52, "volume_Å3_per_atom": 15.73, "magnetic_order": "antiferromagnetic", "kind_of_order_is_decided_in_this_method": true, "net_moment_μB_per_formula_unit": 0.0, "dimensions_of_bonding": 2, "is_polar": false, "nearest_neighbours_Å": {"Cu–O": 1.92, "Ca–O": 2.45, "Cu–Br": 2.95}, "neighbours": {"Ca1": "8 O at 2.49 Å [CaO₈ cube]", "Ca2": "4 O at 2.45 Å and 4 Br at 3.06 Å [CaO₄Br₄ square antiprism]", "Cu": "4 O at 1.92 Å and 1 Br at 2.95 Å [CuO₄Br square pyramid]", "O": "2 Cu at 1.92 Å (178° apart) and 4 Ca (2 at 2.45 and 2 at 2.49 Å)", "Br": "1 Cu at 2.95 Å and 4 Ca at 3.06 Å"}, "shortest_distances_of_other_pairs_Å": {"Cu–Cu": 3.09, "Ca–Ca": 3.1, "Ca–Cu": 3.13}, "lowest_mixture_of_other_formulas": [{"formula": "Ca2CuO2Br2", "space_group": "I4/mmm", "share_of_atoms": 0.636, "formation_energy_eV_per_atom": -2.212, "structure_is_from": "the Materials Project"}, {"formula": "Ca2CuO3", "space_group": "Immm", "share_of_atoms": 0.218, "formation_energy_eV_per_atom": -2.489, "structure_is_from": "the Materials Project"}, {"formula": "CaCu3O4", "space_group": "Pm-3n", "share_of_atoms": 0.145, "formation_energy_eV_per_atom": -1.46, "structure_is_from": "the Materials Project"}], "energy_above_that_mixture_meV_per_atom": -1}, "structure": {"cell": {"a": 3.849, "c": 23.355}, "sites": [["Ca", "2a", 0, 0, 0], ["Ca", "4e", 0, 0, 0.1326], ["Cu", "4e", 0, 0, 0.4338], ["O", "8g", 0, 0.5, 0.0676], ["Br", "4e", 0, 0, 0.3077]], "relaxed_in": "r²SCAN+U+rVV10 (U = 3 eV on Cu)", "before_relaxation": {"source": "a calculated one from the Materials Project", "space_group": "I4/mmm", "cell": {"a": 3.88, "c": 23.918}, "sites": [["Ca", "2a", 0, 0, 0], ["Ca", "4e", 0, 0, 0.1326], ["Cu", "4e", 0, 0, 0.4342], ["O", "8g", 0, 0.5, 0.0678], ["Br", "4e", 0, 0, 0.3079]]}}, "notes_on_the_results": {"notes": ["The strongest bonds, judged by their lengths, form layers, and the shortest contact between those is Br–Br at 3.83 Å.", "The formation energy is relative to fcc Ca, Cu's fitted energy, O₂'s fitted energy and solid Br₂.", "The relaxed crystal is itself among the listed phases, one from the Materials Project, and the Materials Project or the COD lists a sample in its space group.", "Occupations of the d shells' natural orbitals, out of 1 for each spin, with U = 3 eV on Cu: Cu, majority 1.00 × 3, 0.98, 0.97 and minority 1.00 × 3, 0.97, 0.45.", "The electrons with a U may settle in several states, and this is the lowest that a search found in this cell."]}, "run_times": {"relaxation_and_ground_state": ["r²SCAN+U+rVV10 single point, 8 runs: from 7 s (11 atoms, 144 k-points, light settings) to 20 s (11 atoms, 144 k-points, spin-polarised, light settings) on 4 vCPUs (AMD EPYC), summing to 1.8 min.", "r²SCAN+U+rVV10 single point, 6 runs (22 atoms, spin-polarised, light settings): from 9 s (72 k-points) to 32 s (100 k-points) on 16 vCPUs (AMD EPYC), summing to 89 s.", "r²SCAN+U+rVV10 search for the lowest filling of the orbitals, 2 runs (spin-polarised, light settings): 26 s (22 atoms, 9 k-points) and 1.8 min (11 atoms, 25 k-points) on 4 vCPUs (AMD EPYC).", "r²SCAN+U+rVV10 relaxation, 3 runs (spin-polarised): from 16 s (11 atoms, 256 k-points, 6 steps) to 37 s (22 atoms, 128 k-points, 5 steps) on 16 vCPUs (AMD EPYC), summing to 80 s.", "r²SCAN+U+rVV10 single point with band energies, 2 runs (22 atoms, 128 k-points, spin-polarised): 28 s (bands at 47 k-points) and 36 s (bands at 31 k-points) on 16 vCPUs (AMD EPYC).", "Together these used 78 vCPU-minutes."]}}